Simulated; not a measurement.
{"formula": "Ti2InC", "space_group": "P6_3/mmc", "property": "the elastic constants, and the bulk, shear and Young's moduli", "method": {"name": "small strains, starting from the crystal as relaxed in optB86b-vdW", "program": "VASP 6.6.1", "run_in": "optB86b-vdW", "as_run": ["VASP strained the relaxed crystal, in optB86b-vdW."], "in_general": "The cell is strained slightly along each independent direction, its atoms are relaxed, and the elastic constants are read from the stresses, in the ground state's own method and magnetic order. The moduli are Hill's means for a dense polycrystal at 0 K. They say how a perfect crystal gives at first, and nothing of when it yields or breaks. Our DFT code, VASP or ABINIT gives the forces and stresses, and our own scripts fit the constants to them. Outside our DFT code they also relax the atoms, and they correct VASP's stress for its cutoff."}, "notes": ["VASP strained the relaxed crystal, in optB86b-vdW."], "values": {"bulk_modulus_in_GPa": 136, "shear_modulus_in_GPa": 102, "Young's_modulus_in_GPa": 244}, "structure": {"cell": {"a": 3.126, "c": 14.072}, "sites": [["Ti", "4f", "1/3", "2/3", 0.5788], ["In", "2c", "1/3", "2/3", 0.25], ["C", "2a", 0, 0, 0]], "relaxed_in": "optB86b-vdW", "starting_structure": "a calculated one from the Materials Project"}, "notes_on_the_results": {"notes": ["Elastic constants in GPa (atoms relaxed under strains of about 2%, x along a and y in the plane of a and b): C₁₁ = 294, C₁₂ = 70.6, C₁₃ = 59.4, C₃₃ = 256, C₄₄ = 90.3.", "A polycrystal, by Hill's mean: bulk modulus 136 GPa, shear modulus 102 GPa, Young's modulus 244 GPa, Poisson's ratio 0.20."]}, "run_times": {"this_calculation": ["The learned potential PET-OMat, finite-difference Hessian to precondition DFT's relaxation, 4 runs (8 atoms): 10 to 11 s each on 4 vCPUs (AMD EPYC), summing to 42 s.", "VASP, optB86b-vdW relaxation in a fixed cell for the elastic constants, 4 runs (8 atoms, 2,420 k-points): from 8.2 min to 63 min (both of those: 3 steps) on 16 vCPUs, summing to 2.1 h.", "Together these used 33 vCPU-hours."]}}